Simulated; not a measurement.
{"step": "CHCHCHCHCHCH* → 2 CHCHCH*", "face": "Cu(111)", "about": "Part of a network of reactions for the thermal atomic layer deposition of Cu on itself. The slab was cut from the crystal at rev-vdW-DF2's lattice (a = 3.608 Å), and is 6.2 Å thick, with its lowest 50% of atoms held. In rev-vdW-DF2's tests of this slab with Cl, CO and an adatom, a finer k-mesh than the energies' moved an energy of adsorption by up to 0.02 eV (1.4%), a wider cell (where the site was the same) by 0.03 eV (2.2%), and more held layers by 0.04 eV (3.0%), where the percentages are of those energies' mean size.", "method": "Plane-wave PAW DFT in our DFT code. rev-vdW-DF2 made the structures and vibrations, from starts that learned potentials proposed, and r²SCAN+rVV10, optB88-vdW and RPBE are single points on those structures. optB88-vdW is close kin to rev-vdW-DF2, so their agreement shows little, and RPBE has no dispersion, so it binds large fragments too weakly. A star marks what is adsorbed. Each fragment is alone in its cell on a clean face, where a film that grows is crowded and rough. Energies are electronic, with no zero-point energy unless they say so. The slab is Cu64, with its lowest 32 atoms held, in a cell of 0.90 nm² by 22.5 Å, with a dipole correction. Its k-mesh is 2×2 shifted for structures and 4×4 shifted for energies, which are extrapolated from a Gaussian smearing of 0.2 eV. Each energy had a search for lower electronic states. rev-vdW-DF2's also tested for a magnet, and the other methods have spin only where it found one. Wavenumbers are with the slab held still, so by the reduced mass the stretch of a bond to one of its atoms is too low, by up to about half where that atom is much the lighter. Reactants and products are each at their lowest found, and apart, from runs that aren't among those timed here. Atoms count as bonded within 1.22 times the sum of their covalent radii plus 0.1 Å, and hollows of different stacking aren't told apart.", "search": "The learned potential PET-MAD began 18 scans and 40 guesses with the bonds half made, and refined the lowest, which it also tried at 24 other places. Another learned potential climbed from 32 copies of the lowest tops. DFT tried 3 of the lowest paths, and a lower one may exist. Moves between sites and conformers are taken to be faster than the step. One calculator jumped between all these structures, which is the likely cause of any warning on its trajectory's energy.", "known_errors": ["Against 15 barriers of small molecules on Ru, Rh, Ir and NiAl, derived from measurements (three are those of functionals that match molecular beams, one of them RPBE), the mean absolute error was 0.41 eV (46% of the mean size) in rev-vdW-DF2, 0.50 (55%) in r²SCAN+rVV10, 0.35 (39%) in optB88-vdW and 0.16 (18%) in RPBE. On average rev-vdW-DF2 put the 7 from the gas 0.56 eV (77%) too low, the 5 splittings on the surface 0.29 eV (31%) too low and the 3 recombinations 0.28 eV (22%) too high. In rev-vdW-DF2, 29 differences between them of over 0.2 eV (0.87 on average) were 58% off, and 86% had the right sign. So rev-vdW-DF2 missed our pass mark (0.2 eV and 25%, with differences under 50% off and 85% right in sign). RPBE met it. Trends between faces are barely tested. No measured case had a halogen, a precursor or a large ligand, or was on Mo or a silicide.", "A random 162 steps were searched again on PET-MAD alone, about three times as hard and from another seed. In rev-vdW-DF2 its top was over 0.1 eV lower (about 14% of a typical barrier) in 24, and that much higher in 11. Only 10 of the lower ones were converged saddles that lead to the products, and those were at most 0.5 eV lower.", "As a test of the program alone, VASP made r²SCAN+rVV10 single points on the same structures for 1099 steps of smaller fragments without spin. Its barriers differed from our DFT code's by a mean 0.004 eV (0.6% of their mean size), and by at most 0.03."], "outcome": "The top is a saddle that was converged on DFT's forces, with a negative curvature along its mode. DFT relaxations from its two sides gave the structures before and after it. Those could stop at 0.05 eV/Å, so either may be a shelf and no true minimum.", "top_above_the_reactants_eV": {"rev-vdW-DF2": 1.61, "r²SCAN+rVV10": 1.57, "optB88-vdW": 1.64, "RPBE": 1.6, "range": "0.07 eV, 4% of their mean size (0.07 eV without RPBE)"}, "reaction_energy_eV": {"rev-vdW-DF2": 1.24, "r²SCAN+rVV10": 1.07, "optB88-vdW": 1.27, "RPBE": 1.2, "range": "0.20 eV, 17% of their mean size (0.20 eV without RPBE)", "signs": "agree"}, "rates": {"about": "By transition-state theory, at kT/h over the highest in free energy of the top and the two sides, with no tunnelling, diffusion or count of equivalent paths. Where two fragments meet, a constant is per site, and is to be multiplied by both coverages. The adsorbate's atoms vibrate harmonically on a rigid slab, with imaginary modes and those under 50 cm⁻¹ raised to that, which understates the entropy of what is loosely bound.", "°C": [200, 300, 400], "forward": {"rev-vdW-DF2_zero_point_change_to_the_top_eV": -0.09, "rev-vdW-DF2_prefactor_over_the_top_at_300_°C_per_s": "1.1e+13", "log10_rate_constant_per_s": {"rev-vdW-DF2": [-3.3, -0.4, 1.7], "r²SCAN+rVV10": [-2.8, 0.0, 2.0], "optB88-vdW": [-3.6, -0.7, 1.4], "RPBE": [-3.2, -0.3, 1.8], "range": [0.8, 0.7, 0.6], "range_without_RPBE": [0.8, 0.7, 0.6]}}, "backward": {"rev-vdW-DF2_zero_point_change_to_the_top_eV": 0.02, "rev-vdW-DF2_prefactor_over_the_top_at_300_°C_per_s": "5.5e+12", "log10_rate_constant_per_s": {"rev-vdW-DF2": [8.5, 9.2, 9.8], "r²SCAN+rVV10": [7.2, 8.2, 8.9], "optB88-vdW": [8.5, 9.2, 9.7], "RPBE": [8.2, 9.0, 9.5], "range": [1.3, 1.0, 0.9], "range_without_RPBE": [1.3, 1.0, 0.9]}}}, "in_rev-vdW-DF2": {"apart": {"CHCHCHCHCHCH*": "C to 3 Cu (×2); C to 1 Cu (×4)", "CHCHCH*": "C to 3 Cu (×2); C to 1 Cu"}, "along_the_path": {"before": {"eV_against_the_top_on_the_structures_mesh": -0.94, "parting_C5–C7_Å": 1.42, "bonded": "C to 2 Cu (×2); C to 1 Cu (×2)"}, "top": {"eV_against_the_top_on_the_structures_mesh": 0.0, "parting_C5–C7_Å": 2.16, "bonded": "C to 3 Cu (×4); C to 1 Cu (×2)"}, "after": {"eV_against_the_top_on_the_structures_mesh": -0.05, "parting_C5–C7_Å": 2.54, "bonded": "C to 3 Cu (×4); C to 1 Cu (×2)"}}, "at_the_top": {"bonds_to_the_slab_Å": {"C1–Cu(s)": [1.96, 2.25, 2.28], "C3–Cu(s)": [2.23], "C5–Cu(s)": [1.98, 2.2, 2.33], "C7–Cu(s)": [1.98, 2.2, 2.32], "C9–Cu(s)": [2.23], "C11–Cu(s)": [1.96, 2.24, 2.28]}, "own_bonds_Å": {"C1–C3": 1.41, "C3–C5": 1.43, "C7–C9": 1.44, "C9–C11": 1.41}, "bader_charge_e": -1.34, "bader_charges_e": {"C1": -0.37, "C3": -0.06, "C5": -0.33, "C7": -0.33, "C9": -0.06, "C11": -0.37}, "work_function_eV": {"clean": 5.02, "with_it": 4.11}, "d_band_centre_of_the_bonded_atoms_when_clean_eV": -2.44, "largest_move_of_a_slab_atom_Å": 0.15, "wavenumbers_cm-1": "171i 129 136 172 181 211 286 341 365 383 423 423 601 613 712 717 834 836 907 917 1006 1019 1103 1128 1168 1195 1250 1252 1357 1366 2941 2942 2963 2965 2992 3007", "structure_Å": "C1 0.00 0.00 1.60; H2 0.86 0.25 2.24; C3 -1.24 0.32 2.19; H4 -1.23 0.87 3.14; C5 -2.52 0.07 1.61; H6 -3.35 0.47 2.21; C7 -3.60 -1.81 1.61; H8 -4.36 -1.29 2.21; C9 -3.18 -3.05 2.19; H10 -3.65 -3.32 3.14; C11 -2.28 -3.96 1.59; H12 -2.07 -4.83 2.23; Cu(s) 0.04 -1.20 0.05; Cu(s) -1.31 1.14 0.12; Cu(s) 1.23 1.06 0.05; Cu(s) -2.62 -1.12 0.03; Cu(s) -3.85 1.11 0.01; Cu(s) -3.93 -3.39 0.12; Cu(s) -5.17 -1.17 0.01; Cu(s) -2.59 -5.55 0.04; Cu(s) -1.22 -3.39 0.05"}}, "run_times": ["a search for a fragment's poses with the learned potential PET-MAD (76 atoms): 888 s on 16 vCPUs (Intel Xeon).", "a search for a step's saddles with the learned potential PET-MAD (76 atoms): 915 s on 16 vCPUs (Intel Xeon).", "rev-vdW-DF2 search for a saddle and its ends in our DFT code, with the learned potential PET-MAD choosing the steps, 2 runs (76 atoms): 396 to 5,655 s each on 16 vCPUs (Intel Xeon).", "rev-vdW-DF2 relaxation of a slab in our DFT code (64 atoms): 33 s on 16 vCPUs (AMD EPYC).", "rev-vdW-DF2 single point on a slab in our DFT code, with a search for lower electronic states, 3 runs (64 to 76 atoms): 61 to 595 s each on 16 vCPUs (AMD EPYC, Intel Xeon).", "r²SCAN+rVV10 single point on a slab in our DFT code, with a search for lower electronic states, 2 runs (64 to 76 atoms): 156 to 215 s each on 16 vCPUs (AMD EPYC).", "optB88-vdW single point on a slab in our DFT code, with a search for lower electronic states, 2 runs (64 to 76 atoms): 51 to 92 s each on 16 vCPUs (AMD EPYC).", "RPBE single point on a slab in our DFT code, with a search for lower electronic states, 2 runs (64 to 76 atoms): 42 to 55 s each on 16 vCPUs (AMD EPYC).", "searches for saddles and their ends with a learned potential, and not DFT (76 atoms): 28 s on one shared H100.", "rev-vdW-DF2 force constants of an adsorbate by finite differences in our DFT code, 2 runs (76 atoms): 413 to 535 s each on 16 vCPUs (AMD EPYC)."]}